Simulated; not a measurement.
{"formula": "CdSe", "space_group": "P6_3mc", "property": "piezoelectric response", "method": {"name": "r²SCAN+rVV10, from the Berry phases and stresses of strained cells, the Born charges and the vibrations at Γ, at 0 K, with the response to a field in r²SCAN", "program": "dft", "known_error": "In our tests of r²SCAN on three crystals like wurtzite, d₃₃ was 2 to 20% from the measured one, and a soft crystal's coefficients, or those whose electrons' and atoms' parts largely cancel, can be much further off."}, "notes": ["The coefficients are the independent ones of one domain, in Voigt's notation, with x along a and y in the plane of a and b. e is for a held strain, and d for a free crystal.", "The remaining notes are on the crystal's structure and ground state.", "A crystal with this formula and space group has been made, but this one began from another, predicted structure, and needn't have the same arrangement of atoms."], "caution": "The crystal's structure or ground state is in some doubt; see the notes after the results.", "structure": {"cell": {"a": 4.316, "c": 14.088}, "sites": [["Cd", "2a", 0, 0, 0], ["Cd", "2b", "1/3", "2/3", 0.2502], ["Se", "2a", 0, 0, 0.1876], ["Se", "2b", "1/3", "2/3", 0.4379]], "relaxed_in": "r²SCAN+rVV10", "starting_structure": "a calculated one from the Open Quantum Materials Database"}, "values": {"largest_longitudinal_e_C_per_m2": 0.29, "largest_longitudinal_d_pC_per_N": 6.8, "largest_shear_d_pC_per_N": 11.2, "size_of_hydrostatic_d_pC_per_N": 0.2, "largest_longitudinal_g_mV_m_per_N": 75.5, "largest_thickness_coupling_k2_percent": 1.1, "largest_shear_thickness_coupling_k2_percent": 2.4, "largest_clamped_film_e31f_C_per_m2": 0.29, "largest_harvesting_figure_GPa": 1.0, "e_C_per_m2": {"e15": -0.14, "e31": -0.15, "e33": 0.29}, "d_pC_per_N": {"d15": -11.2, "d31": -3.5, "d33": 6.8}, "elastic_constants_GPa": {"C11": 74.4, "C12": 47.4, "C13": 40.0, "C33": 83.1, "C44": 12.2}}, "ground_state": {"method": "r²SCAN+rVV10", "program": "dft", "energy_above_hull_meV_per_atom": 0, "magnetic_order": "none"}, "notes_on_the_results": {"notes": ["The longitudinal e is largest in size along c, at +0.29 C/m². Of that, −0.72 comes from the electrons with the atoms held, and +1.01 from the atoms' shifts, which follow the vibration at 167 cm⁻¹ (59% Se and 41% Cd, by kinetic energy).", "A plate's most nearly longitudinal thickness vibration has a coupling k² of up to 1.1%, with the plate's normal along c. Along it, the static permittivity with the cell held is 9.9, and the stiffness against stretching is 83 GPa. A shear thickness vibration's k² is up to 2.4%, with the normal along any direction 31° from c.", "In a film that its substrate holds in the plane, the transverse coefficient e₃₁,f, which is the charge on its faces for a stretch in the plane, is up to 0.29 C/m² in size, with the film's normal along c. The harvesting figure e₃₁,f²/ε is up to 1.0 GPa, with the normal along c, where the film's relative permittivity is 10.0.", "In size, the largest longitudinal d is 6.8 pC/N, along c. The largest voltage coefficient g of a plate with electrodes on its faces, which is d over the free crystal's permittivity, both along its normal, is 75.5 mV m/N, along c. The largest shear coefficient of any cut is 11.2 pC/N in size, with the field along any direction normal to c, and the shear in a plane that contains the field. The hydrostatic coefficient, which is the polarisation that an equal pressure on all sides gives, is 0.2 pC/N in size. For a field along the polar axis, in whichever sense gives the larger result, the least of the three principal strain coefficients is −3.5 pC/N.", "The remaining notes are on the crystal's structure and ground state.", "At its size, the gap in r²SCAN+rVV10 is typically 20 to 40% too narrow, by our tests, and can be under half the real one."]}, "run_times": {"this_property": ["r²SCAN+rVV10 finite-difference Γ-point phonons with their ground state (8 atoms, 147 k-points): 3.6 min on 16 vCPUs (Intel Xeon).", "r²SCAN DFPT permittivity and Born charges with their ground state, 2 runs (8 atoms): 78 s (147 k-points, 400-point k-mesh for the field's response in a reduced basis) and 3.8 min (576 k-points, 1,944-point k-mesh for the field's response in a reduced basis) on 16 vCPUs (AMD EPYC).", "r²SCAN+rVV10 single point with Berry-phase polarisation, 5 runs (8 atoms, 192 k-points): 46 to 96 s each on 4 vCPUs (AMD EPYC), summing to 5.5 min.", "Together these used 2.7 vCPU-hours."]}}